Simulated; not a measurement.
{"formula": "CH4N2S", "space_group": "Pnma", "property": "Bader charges", "method": {"name": "r²SCAN+rVV10, with Bader's analysis of the density", "program": "our DFT code", "known_error": "In our tests on over 100 crystals, our DFT code's and VASP's mean charges of an element differed by 0.01 e in the median, and by about 0.3 e at most, in perchlorates, where our DFT code's match a calculation with all the electrons."}, "notes": ["A Bader charge is not an oxidation state: in a salt it's usually smaller, and in an alloy it also counts how the atoms share the space.", "Our own script averages the atoms' charges, and gives any maximum of the density on a bond between two like atoms of a non-metal or metalloid to those atoms.", "The remaining notes are on the crystal's structure and ground state.", "In a crystal of molecules, the gap in r²SCAN+rVV10 was typically 35 to 45% narrower than by G₀W₀ in our tests."], "values": {"mean_charges_e": {"C": 0.97, "H": 0.46, "N": -1.3, "S": -0.22}, "mean_basin_volumes_Å3": {"C": 7.0, "H": 3.1, "N": 16.9, "S": 29.6}}, "structure": {"cell": {"a": 7.338, "b": 8.417, "c": 5.365}, "sites": [["C", "4c", 0.0992, 0.25, 0.1677], ["H", "8d", 0.0922, 0.009, 0.2133], ["H", "8d", 0.1817, 0.1171, 0.4632], ["N", "8d", 0.1367, 0.1142, 0.2847], ["S", "4c", 0.5094, 0.25, 0.6267]], "relaxed_in": "r²SCAN+rVV10", "starting_structure": "a measured one from the Crystallography Open Database"}, "ground_state": {"method": "r²SCAN+rVV10", "program": "our DFT code", "energy_above_hull_meV_per_atom": 20, "magnetic_order": "none"}, "notes_on_the_results": {"notes": ["The remaining notes are on the crystal's structure and ground state.", "Its volume ends 8% smaller than in the measured structure from which it began. The calculation leaves out thermal and zero-point expansion."]}, "run_times": {"this_property": ["Our DFT code, r²SCAN+rVV10 single point with Bader charges (32 atoms, 120 k-points): 14 s on 16 vCPUs (AMD EPYC)."]}}